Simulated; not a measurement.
{"formula": "Sn2Se3", "space_group": "Pnma", "property": "refractive index and optical absorption", "method": {"name": "r²SCAN+rVV10 by independent particles, moved to HSE06's gap, without excitons, local fields, phonons or spin–orbit coupling", "program": "dft", "known_error": "In our tests on 54 crystals with direct gaps over 1.2 eV, it missed the refractive index measured below the gap by 3% on average, while Abbe numbers were about a quarter too high, and absorption near the edge was often only half the measured."}, "notes": ["Local fields would lower the index and the absorption most for light polarised perpendicular to its chains.", "Coordinates of k are in the reciprocal axes of the conventional cell."], "caution": "The crystal's structure or ground state is in some doubt; see the notes after the results.", "values": {"refractive_index_at_long_wavelengths": 3.42, "electronic_permittivity": 11.7, "refractive_index_at_589_nm": 3.86, "refractive_index_at_589_nm_by_polarisation": {"along a": 3.92, "along b": 3.77, "along c": 3.89}, "birefringence_at_long_wavelengths": 0.073, "birefringence_at_589_nm": 0.154, "abbe_number": null, "onset_of_direct_absorption_at_1_per_μm_eV": 0.88, "onset_above_band_gap_eV": 0.23, "onset_of_direct_absorption_at_10_per_μm_eV": 1.87, "direct_absorption_at_589_nm_per_μm": 17, "efficiency_of_an_ideal_solar_cell_0.5_μm_thick_by_direct_absorption_percent": 17.4}, "structure": {"cell": {"a": 9.372, "b": 3.929, "c": 14.643}, "sites": [["Sn", "4c", 0.0229, 0.25, 0.1655], ["Sn", "4c", 0.1624, 0.25, 0.5522], ["Se", "4c", 0.0212, 0.25, 0.3904], ["Se", "4c", 0.1608, 0.25, 0.9925], ["Se", "4c", 0.2848, 0.25, 0.7154]], "relaxed_in": "r²SCAN+rVV10", "starting_structure": "a guess, made by putting other elements into another crystal's structure, and relaxing or resizing it with learned potentials"}, "ground_state": {"method": "r²SCAN+rVV10", "program": "dft", "energy_above_hull_meV_per_atom": 6, "magnetic_order": "none"}, "notes_on_the_results": {"notes": ["Every transition is moved up by 0.27 eV, which makes the least direct gap 0.85 eV, as in HSE06. The band gap in HSE06 is 0.65 eV, and without phonons nothing is absorbed between the two.", "The transition across r²SCAN+rVV10's least direct gap, at a point near k = (0.09, 0, 0.37), is weak: its Kane energy 2|p|²/m is 0.10 eV, as a mean over polarisations (0.00 along a, 0.00 along b and 0.30 along c). The first transition at that point whose mean Kane energy is 1 eV or more lies 1.18 eV higher.", "Some polarisation reaches 1 per μm at 0.85 eV, and at 0.94 eV all of them do, a spread of 0.08 eV. By axis, it is first reached at 0.88 eV along a, 0.94 eV along b and 0.85 eV along c.", "Up to 8 eV, the mean ε₂, smoothed, has peaks of 1.7 at 1.1 eV, 9.2 at 2.6 eV and 17 at 4.4 eV.", "Light of 589 nm lies above the direct gap, so the index there is the real part of a complex one, which we haven't tested and which can change fast with the wavelength. The mean index doesn't rise from 656 nm to 486, where it is 3.97 and 3.89, so it has no Abbe number.", "Sunlight (AM1.5G) offers 61.1 mA/cm² above the band gap of 0.65 eV, of which a film 500 nm thick on a mirror, with no reflection at its front, absorbs 50.3 by direct transitions. With only the radiative loss of a perfect absorber with that gap, a film's efficiency would be 17.4%.", "The onsets share the error of HSE06's gap. In our tests on 27 semiconductors to which it gave under 1 eV, HSE06 missed the measured gap by 0.2 eV on average.", "The remaining notes are on the crystal's structure and ground state.", "In r²SCAN+rVV10, a gap as narrow as this crystal's is often half the real one, or less."]}, "run_times": {"this_property": ["HSE06 single point with band energies (20 atoms, 32 k-points, bands at 6 k-points): 80 s on 32 vCPUs (AMD EPYC).", "r²SCAN+rVV10 single point with independent-particle optics, 2 runs (20 atoms, 60 k-points): 41 s (1 k-point for the optics, 31 empty bands) and 15 min (97 empty bands) on 16 vCPUs (AMD EPYC).", "Together these used 4.9 vCPU-hours."]}}